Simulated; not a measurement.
{"material": "amorphous Si₀.₈Ti₀.₂O₁.₂₂N₀.₅₂ on 4H-SiC", "family": "amorphous insulators on GaN and silicon carbide", "design": {"channel": "4H-SiC", "host": "Si", "guest": "Ti", "share": 0.2, "nitrogen": 0.3}, "what": "one periodic stack of amorphous Si₀.₈Ti₀.₂O₁.₂₂N₀.₅₂ and 4H-SiC(0001), with two interfaces", "formula": "Ti8C120H24N24O56Si152", "method": "Quenched from the melt with the learned potential PET-MAD, and partly relaxed in r²SCAN with the channel's inner planes held. The barriers use this stack's line-up, HSE06 edges for the channel, and dielectric-dependent PBE0 edges for the vibrating glass. The channel is two mirrored halves, whose backs are capped with hydrogen and face each other across a gap.", "check_against_measurements": {"summary": "Barriers for holes were compared with 18 photoemission values from three groups, mostly of simple oxides on GaN. A change of insulator within one group's values was 0.63 eV off, against 1.03 eV for predicting no change, but among the metal oxides alone it was hardly better than predicting no change. Barriers for electrons failed the same check (1.6 eV off, no better than no change), and oxynitrides, the interface's own dipole and the other properties are unchecked.", "properties": {"barrier for holes": {"bar": "missed, with an error in a change of 0.63 eV, where 0.5 was allowed and predicting no change gives 1.03", "least_change_taken_as_resolved": "0.65 eV"}}, "failed": {"barrier for electrons": "an error in a change of 1.63 eV, against a bar of 0.50 and 1.60 for predicting no change"}}, "known_limit": "Against 12 measured cases on GaN and SiC, ten of this method's conduction edges were within about 0.8 eV, as often high as low. MgO's was about 3 eV too low, and that of an oxide of Al and Ti 1.5 eV too high. So a change in the barrier for electrons between insulators was no better than predicting none.", "caveats": ["By our own rule, a cell is partly crystallised if its cations' strongest Bragg peak is over half a perfect crystal's. Glassy ones have 0.15 to 0.4 of it, and some lie between.", "The hybrid's gaps of these glasses can miss those of real films by about 2 eV either way. Silica's is 9.9 eV against a measured 8.9 (Afanas'ev and Stesmans, 2000), and MgO's barriers on GaN are 2.3 eV for holes and 0.1 for electrons, against a measured 1.2 and 2.8 (Supardan and colleagues, 2019)."], "against_photoemission": "This very pair wasn't compared. In the check's SiO₂ on 4H-SiC, the insulator's conduction edge over the channel's valence edge is 0.13 eV above one group's measured value, and the barrier for holes is 0.88 eV above one group's measured value. Nitrogen moves the valence edge, and this design may miss by another amount.", "quench_ps": 13.8, "partly_crystallised": false, "strongest_bragg_peak_of_the_cations": 0.219, "barriers_ev": {"electrons": 0.88, "holes": 1.419}, "r2scan_gap_at_one_k_point_ev": 0.217, "largest_force_left_ev_angstrom": 0.075, "structure_from_learned_potential": {"lattice_angstrom": [[9.228, 5.328, 0.0], [-9.228, 5.328, 0.0], [0.0, 0.0, 44.973]], "sites_fractional": [["Si", 0.9965, 0.5064, 0.609], ["Si", 0.1697, 0.8395, 0.6067], ["Si", 0.0068, 0.0023, 0.6079], ["Si", 0.1643, 0.3398, 0.6132], ["Si", 0.3283, 0.6695, 0.61], ["Si", 0.3371, 0.1717, 0.6086], ["Si", 0.5007, 0.5042, 0.6111], ["Si", 0.6734, 0.8383, 0.6084], ["Si", 0.5052, 0.0023, 0.6114], ["Si", 0.6687, 0.3378, 0.6105], ["Si", 0.8289, 0.6708, 0.6123], ["Si", 0.8377, 0.1663, 0.6104], ["C", 0.1657, 0.6695, 0.5941], ["C", 0.3395, 0.0055, 0.5949], ["C", 0.1699, 0.1749, 0.596], ["C", 0.3319, 0.5028, 0.5976], ["C", 0.5008, 0.8344, 0.5967], ["C", 0.5021, 0.3379, 0.5957], ["C", 0.6652, 0.6685, 0.5955], ["C", 0.8385, 0.0031, 0.5943], ["C", 0.67, 0.1694, 0.5971], ["C", 0.8307, 0.504, 0.5955], ["C", 0.9984, 0.8327, 0.5948], ["C", 0.0003, 0.338, 0.5968], ["Si", 0.1662, 0.6668, 0.5529], ["Si", 0.3351, 0.0012, 0.5532], ["Si", 0.1672, 0.169, 0.5537], ["Si", 0.3328, 0.5, 0.5544], ["Si", 0.4997, 0.8333, 0.5539], ["Si", 0.5006, 0.3343, 0.5537], ["Si", 0.6666, 0.6665, 0.5537], ["Si", 0.8343, 0.0005, 0.553], ["Si", 0.6672, 0.1673, 0.5542], ["Si", 0.8326, 0.5009, 0.5537], ["Si", 0.9986, 0.8322, 0.5533], ["Si", 0.0002, 0.334, 0.5541], ["C", 0.1667, 0.5, 0.5395], ["C", 0.3333, 0.8333, 0.5395], ["C", 0.1667, 1.0, 0.5395], ["C", 0.3333, 0.3333, 0.5395], ["C", 0.5, 0.6667, 0.5395], ["C", 0.5, 0.1667, 0.5395], ["C", 0.6667, 0.5, 0.5395], ["C", 0.8333, 0.8333, 0.5395], ["C", 0.6667, 1.0, 0.5395], ["C", 0.8333, 0.3333, 0.5395], ["C", 0.0, 0.6667, 0.5395], ["C", 0.0, 0.1667, 0.5395], ["Si", 0.1667, 0.5, 0.4974], ["Si", 0.3333, 0.8333, 0.4974], ["Si", 0.1667, 1.0, 0.4974], ["Si", 0.3333, 0.3333, 0.4974], ["Si", 0.5, 0.6667, 0.4974], ["Si", 0.5, 0.1667, 0.4974], ["Si", 0.6667, 0.5, 0.4974], ["Si", 0.8333, 0.8333, 0.4974], ["Si", 0.6667, 1.0, 0.4974], ["Si", 0.8333, 0.3333, 0.4974], ["Si", 0.0, 0.6667, 0.4974], ["Si", 0.0, 0.1667, 0.4974], ["C", 0.1667, 0.6667, 0.4834], ["C", 0.3333, 0.0, 0.4834], ["C", 0.1667, 0.1667, 0.4834], ["C", 0.3333, 0.5, 0.4834], ["C", 0.5, 0.8333, 0.4834], ["C", 0.5, 0.3333, 0.4834], ["C", 0.6667, 0.6667, 0.4834], ["C", 0.8333, 0.0, 0.4834], ["C", 0.6667, 0.1667, 0.4834], ["C", 0.8333, 0.5, 0.4834], ["C", 0.0, 0.8333, 0.4834], ["C", 0.0, 0.3333, 0.4834], ["Si", 0.1667, 0.6667, 0.4414], ["Si", 0.3333, 0.0, 0.4414], ["Si", 0.1667, 0.1667, 0.4414], ["Si", 0.3333, 0.5, 0.4414], ["Si", 0.5, 0.8333, 0.4414], ["Si", 0.5, 0.3333, 0.4414], ["Si", 0.6667, 0.6667, 0.4414], ["Si", 0.8333, 0.0, 0.4414], ["Si", 0.6667, 0.1667, 0.4414], ["Si", 0.8333, 0.5, 0.4414], ["Si", 0.0, 0.8333, 0.4414], ["Si", 0.0, 0.3333, 0.4414], ["C", 1.0, 0.5, 0.4275], ["C", 0.1667, 0.8333, 0.4275], ["C", 0.0, 0.0, 0.4275], ["C", 0.1667, 0.3333, 0.4275], ["C", 0.3333, 0.6667, 0.4275], ["C", 0.3333, 0.1667, 0.4275], ["C", 0.5, 0.5, 0.4275], ["C", 0.6667, 0.8333, 0.4275], ["C", 0.5, 1.0, 0.4275], ["C", 0.6667, 0.3333, 0.4275], ["C", 0.8333, 0.6667, 0.4275], ["C", 0.8333, 0.1667, 0.4275], ["Si", 1.0, 0.5, 0.3854], ["Si", 0.1667, 0.8333, 0.3854], ["Si", 0.0, 0.0, 0.3854], ["Si", 0.1667, 0.3333, 0.3854], ["Si", 0.3333, 0.6667, 0.3854], ["Si", 0.3333, 0.1667, 0.3854], ["Si", 0.5, 0.5, 0.3854], ["Si", 0.6667, 0.8333, 0.3854], ["Si", 0.5, 1.0, 0.3854], ["Si", 0.6667, 0.3333, 0.3854], ["Si", 0.8333, 0.6667, 0.3854], ["Si", 0.8333, 0.1667, 0.3854], ["C", 0.1667, 0.6667, 0.3714], ["C", 0.3333, 0.0, 0.3714], ["C", 0.1667, 0.1667, 0.3714], ["C", 0.3333, 0.5, 0.3714], ["C", 0.5, 0.8333, 0.3714], ["C", 0.5, 0.3333, 0.3714], ["C", 0.6667, 0.6667, 0.3714], ["C", 0.8333, 0.0, 0.3714], ["C", 0.6667, 0.1667, 0.3714], ["C", 0.8333, 0.5, 0.3714], ["C", 0.0, 0.8333, 0.3714], ["C", 0.0, 0.3333, 0.3714], ["H", 0.1667, 0.6667, 0.3476], ["H", 0.3333, 0.0, 0.3476], ["H", 0.1667, 0.1667, 0.3476], ["H", 0.3333, 0.5, 0.3476], ["H", 0.5, 0.8333, 0.3476], ["H", 0.5, 0.3333, 0.3476], ["H", 0.6667, 0.6667, 0.3476], ["H", 0.8333, 0.0, 0.3476], ["H", 0.6667, 0.1667, 0.3476], ["H", 0.8333, 0.5, 0.3476], ["H", 0.0, 0.8333, 0.3476], ["H", 0.0, 0.3333, 0.3476], ["Si", 0.9943, 0.4963, 0.9999], ["Si", 0.1653, 0.8344, 0.007], ["Si", 0.01, 0.007, 0.9991], ["Si", 0.1611, 0.3354, 0.9995], ["Si", 0.3352, 0.6652, 0.9994], ["Si", 0.3376, 0.1789, 0.0008], ["Si", 0.5054, 0.5043, 0.0023], ["Si", 0.667, 0.8326, 0.0002], ["Si", 0.4958, 0.9995, 0.9987], ["Si", 0.6639, 0.3333, 0.0003], ["Si", 0.826, 0.6698, 0.9994], ["Si", 0.8328, 0.1671, 0.0015], ["C", 0.1657, 0.6659, 0.0127], ["C", 0.3317, 0.0042, 0.0132], ["C", 0.1691, 0.1733, 0.0141], ["C", 0.3317, 0.4991, 0.0135], ["C", 0.4992, 0.8352, 0.013], ["C", 0.5021, 0.3358, 0.0162], ["C", 0.6666, 0.671, 0.0164], ["C", 0.8371, 0.0004, 0.0127], ["C", 0.6631, 0.1648, 0.0133], ["C", 0.8317, 0.503, 0.0128], ["C", 0.9986, 0.8345, 0.0134], ["C", 0.998, 0.335, 0.0156], ["Si", 0.1664, 0.6658, 0.0564], ["Si", 0.3337, 0.0014, 0.0565], ["Si", 0.1671, 0.1687, 0.0561], ["Si", 0.3329, 0.4996, 0.0558], ["Si", 0.5003, 0.8336, 0.0556], ["Si", 0.5005, 0.334, 0.0569], ["Si", 0.6665, 0.6672, 0.0569], ["Si", 0.8343, 0.9999, 0.0556], ["Si", 0.6658, 0.1661, 0.0558], ["Si", 0.8323, 0.5, 0.0555], ["Si", 0.999, 0.8336, 0.0565], ["Si", 0.9997, 0.3335, 0.0566], ["C", 0.1667, 0.5, 0.0699], ["C", 0.3333, 0.8333, 0.0699], ["C", 0.1667, 1.0, 0.0699], ["C", 0.3333, 0.3333, 0.0699], ["C", 0.5, 0.6667, 0.0699], ["C", 0.5, 0.1667, 0.0699], ["C", 0.6667, 0.5, 0.0699], ["C", 0.8333, 0.8333, 0.0699], ["C", 0.6667, 1.0, 0.0699], ["C", 0.8333, 0.3333, 0.0699], ["C", 0.0, 0.6667, 0.0699], ["C", 0.0, 0.1667, 0.0699], ["Si", 0.1667, 0.5, 0.112], ["Si", 0.3333, 0.8333, 0.112], ["Si", 0.1667, 1.0, 0.112], ["Si", 0.3333, 0.3333, 0.112], ["Si", 0.5, 0.6667, 0.112], ["Si", 0.5, 0.1667, 0.112], ["Si", 0.6667, 0.5, 0.112], ["Si", 0.8333, 0.8333, 0.112], ["Si", 0.6667, 1.0, 0.112], ["Si", 0.8333, 0.3333, 0.112], ["Si", 0.0, 0.6667, 0.112], ["Si", 0.0, 0.1667, 0.112], ["C", 0.1667, 0.6667, 0.126], ["C", 0.3333, 0.0, 0.126], ["C", 0.1667, 0.1667, 0.126], ["C", 0.3333, 0.5, 0.126], ["C", 0.5, 0.8333, 0.126], ["C", 0.5, 0.3333, 0.126], ["C", 0.6667, 0.6667, 0.126], ["C", 0.8333, 0.0, 0.126], ["C", 0.6667, 0.1667, 0.126], ["C", 0.8333, 0.5, 0.126], ["C", 0.0, 0.8333, 0.126], ["C", 0.0, 0.3333, 0.126], ["Si", 0.1667, 0.6667, 0.168], ["Si", 0.3333, 0.0, 0.168], ["Si", 0.1667, 0.1667, 0.168], ["Si", 0.3333, 0.5, 0.168], ["Si", 0.5, 0.8333, 0.168], ["Si", 0.5, 0.3333, 0.168], ["Si", 0.6667, 0.6667, 0.168], ["Si", 0.8333, 0.0, 0.168], ["Si", 0.6667, 0.1667, 0.168], ["Si", 0.8333, 0.5, 0.168], ["Si", 0.0, 0.8333, 0.168], ["Si", 0.0, 0.3333, 0.168], ["C", 1.0, 0.5, 0.1818], ["C", 0.1667, 0.8333, 0.1818], ["C", 0.0, 0.0, 0.1818], ["C", 0.1667, 0.3333, 0.1818], ["C", 0.3333, 0.6667, 0.1818], ["C", 0.3333, 0.1667, 0.1818], ["C", 0.5, 0.5, 0.1818], ["C", 0.6667, 0.8333, 0.1818], ["C", 0.5, 1.0, 0.1818], ["C", 0.6667, 0.3333, 0.1818], ["C", 0.8333, 0.6667, 0.1818], ["C", 0.8333, 0.1667, 0.1818], ["Si", 1.0, 0.5, 0.2239], ["Si", 0.1667, 0.8333, 0.2239], ["Si", 0.0, 0.0, 0.2239], ["Si", 0.1667, 0.3333, 0.2239], ["Si", 0.3333, 0.6667, 0.2239], ["Si", 0.3333, 0.1667, 0.2239], ["Si", 0.5, 0.5, 0.2239], ["Si", 0.6667, 0.8333, 0.2239], ["Si", 0.5, 1.0, 0.2239], ["Si", 0.6667, 0.3333, 0.2239], ["Si", 0.8333, 0.6667, 0.2239], ["Si", 0.8333, 0.1667, 0.2239], ["C", 0.1667, 0.6667, 0.238], ["C", 0.3333, 0.0, 0.238], ["C", 0.1667, 0.1667, 0.238], ["C", 0.3333, 0.5, 0.238], ["C", 0.5, 0.8333, 0.238], ["C", 0.5, 0.3333, 0.238], ["C", 0.6667, 0.6667, 0.238], ["C", 0.8333, 0.0, 0.238], ["C", 0.6667, 0.1667, 0.238], ["C", 0.8333, 0.5, 0.238], ["C", 0.0, 0.8333, 0.238], ["C", 0.0, 0.3333, 0.238], ["H", 0.1667, 0.6667, 0.2618], ["H", 0.3333, 0.0, 0.2618], ["H", 0.1667, 0.1667, 0.2618], ["H", 0.3333, 0.5, 0.2618], ["H", 0.5, 0.8333, 0.2618], ["H", 0.5, 0.3333, 0.2618], ["H", 0.6667, 0.6667, 0.2618], ["H", 0.8333, 0.0, 0.2618], ["H", 0.6667, 0.1667, 0.2618], ["H", 0.8333, 0.5, 0.2618], ["H", 0.0, 0.8333, 0.2618], ["H", 0.0, 0.3333, 0.2618], ["O", 0.3241, 0.652, 0.9638], ["Si", 0.3816, 0.9561, 0.9313], ["O", 0.4596, 0.6166, 0.7929], ["N", 0.1833, 0.8516, 0.6449], ["N", 0.5015, 0.4944, 0.6499], ["O", 0.9894, 0.0463, 0.8079], ["O", 0.6063, 0.8818, 0.8113], ["O", 0.9743, 0.9348, 0.9136], ["N", 0.5548, 0.0789, 0.8439], ["O", 0.2179, 0.6266, 0.795], ["O", 0.2691, 0.3836, 0.704], ["N", 0.1575, 0.692, 0.851], ["Si", 0.2916, 0.2995, 0.7732], ["Si", 0.9883, 0.6327, 0.8617], ["Ti", 0.0143, 0.2018, 0.8321], ["N", 0.5537, 0.8196, 0.6912], ["O", 0.1277, 0.3293, 0.9631], ["O", 0.2127, 0.5369, 0.9101], ["Si", 0.757, 0.2414, 0.7817], ["Si", 0.3153, 0.5796, 0.7707], ["O", 0.415, 0.9654, 0.7003], ["Si", 0.1549, 0.6879, 0.658], ["N", 0.3434, 0.1701, 0.6475], ["Si", 0.8189, 0.2117, 0.718], ["O", 0.4699, 0.9932, 0.963], ["O", 0.2177, 0.1712, 0.9139], ["Si", 0.5315, 0.983, 0.8121], ["Si", 0.4301, 0.4176, 0.7147], ["Si", 0.4968, 0.331, 0.6605], ["N", 0.036, 0.5736, 0.7505], ["Ti", 0.6318, 0.6799, 0.6723], ["O", 0.3681, 0.8104, 0.9184], ["Si", 0.0088, 0.5453, 0.7119], ["O", 0.4216, 0.3666, 0.7494], ["O", 0.7379, 0.7357, 0.8051], ["O", 0.5921, 0.5745, 0.8505], ["O", 0.9459, 0.9227, 0.7539], ["O", 0.9885, 0.4716, 0.9637], ["O", 0.2912, 0.6685, 0.646], ["Si", 0.8264, 0.5158, 0.6617], ["O", 0.3567, 0.878, 0.8093], ["N", 0.1498, 0.6982, 0.6959], ["N", 0.3658, 0.6899, 0.743], ["N", 0.659, 0.8181, 0.7519], ["Si", 0.6516, 0.6727, 0.9459], ["O", 0.3774, 0.1771, 0.8677], ["N", 0.0024, 0.3699, 0.7081], ["O", 0.6045, 0.0882, 0.784], ["N", 0.808, 0.6593, 0.651], ["O", 0.2318, 0.8843, 0.7436], ["Si", 0.5131, 0.1528, 0.875], ["Si", 0.0516, 0.9849, 0.7821], ["O", 0.4788, 0.0794, 0.9076], ["Si", 0.3543, 0.6569, 0.928], ["O", 0.9173, 0.2608, 0.7919], ["N", 0.5503, 0.5957, 0.7107], ["Si", 0.7555, 0.6865, 0.8378], ["Si", 0.1191, 0.3222, 0.6859], ["O", 0.1811, 0.9777, 0.695], ["O", 0.7391, 0.3254, 0.8114], ["O", 0.852, 0.1444, 0.6458], ["Ti", 0.8893, 0.011, 0.6666], ["Si", 0.6226, 0.7708, 0.7881], ["O", 0.8266, 0.8153, 0.8629], ["Si", 0.5178, 0.7317, 0.7241], ["O", 0.3641, 0.2121, 0.9649], ["Si", 0.2806, 0.7215, 0.826], ["N", 0.0342, 0.0014, 0.6459], ["Si", 0.1899, 0.0069, 0.6594], ["Si", 0.2461, 0.878, 0.7078], ["O", 0.643, 0.3267, 0.964], ["Si", 0.859, 0.311, 0.885], ["Ti", 0.5254, 0.5233, 0.8923], ["O", 0.8114, 0.6929, 0.9645], ["O", 0.6576, 0.8125, 0.9641], ["Ti", 0.0168, 0.3841, 0.7573], ["N", 0.6674, 0.3553, 0.6494], ["O", 0.7374, 0.6737, 0.9133], ["O", 0.2022, 0.1258, 0.7712], ["O", 0.0231, 0.1508, 0.6911], ["N", 0.2012, 0.3957, 0.7687], ["N", 0.3414, 0.4086, 0.875], ["N", 0.992, 0.5365, 0.6471], ["Si", 0.8814, 0.7912, 0.895], ["O", 0.9828, 0.7205, 0.8904], ["O", 0.5227, 0.3754, 0.9153], ["Ti", 0.1537, 0.7528, 0.771], ["O", 0.2221, 0.9427, 0.9368], ["O", 0.3714, 0.6635, 0.846], ["O", 0.6934, 0.122, 0.6943], ["O", 0.9275, 0.2934, 0.9156], ["N", 0.7969, 0.3002, 0.7471], ["O", 0.4839, 0.3217, 0.6964], ["Ti", 0.3704, 0.4735, 0.833], ["Si", 0.5127, 0.3518, 0.9505], ["N", 0.5343, 0.5086, 0.9653], ["N", 0.5005, 0.6398, 0.92], ["O", 0.8543, 0.5145, 0.6978], ["O", 0.1079, 0.1513, 0.8608], ["O", 0.0555, 0.0243, 0.9643], ["N", 0.1615, 0.4026, 0.8371], ["O", 0.8247, 0.8769, 0.7], ["O", 0.5225, 0.997, 0.6474], ["O", 0.075, 0.847, 0.7918], ["O", 0.7029, 0.8481, 0.6444], ["Si", 0.9793, 0.324, 0.9498], ["O", 0.975, 0.482, 0.8765], ["Si", 0.1239, 0.0217, 0.932], ["Si", 0.2581, 0.2227, 0.8791], ["Si", 0.721, 0.2352, 0.8417], ["N", 0.8622, 0.213, 0.8547], ["O", 0.3571, 0.3365, 0.8076], ["O", 0.8452, 0.1818, 0.9656], ["Ti", 0.1897, 0.5309, 0.8689], ["Si", 0.5489, 0.9704, 0.682], ["N", 0.6935, 0.2968, 0.8765], ["Si", 0.823, 0.9283, 0.7342], ["O", 0.154, 0.3534, 0.6501], ["O", 0.8541, 0.0962, 0.7355], ["O", 0.8604, 0.6139, 0.8393]]}, "structure_after_r2scan": {"lattice_angstrom": [[9.228, 5.328, 0.0], [-9.228, 5.328, 0.0], [0.0, 0.0, 44.973]], "sites_fractional": [["Si", 0.9962, 0.5028, 0.6085], ["Si", 0.1696, 0.8363, 0.6064], ["Si", 0.0066, 0.9992, 0.6075], ["Si", 0.1639, 0.3363, 0.6127], ["Si", 0.3277, 0.6662, 0.6096], ["Si", 0.3362, 0.1679, 0.6081], ["Si", 0.4999, 0.5001, 0.6106], ["Si", 0.6724, 0.8342, 0.6081], ["Si", 0.5052, 0.9988, 0.6112], ["Si", 0.6685, 0.3339, 0.6098], ["Si", 0.8287, 0.667, 0.6116], ["Si", 0.8372, 0.1622, 0.6101], ["C", 0.1653, 0.6666, 0.5938], ["C", 0.3394, 0.0024, 0.5947], ["C", 0.1693, 0.1723, 0.5957], ["C", 0.3315, 0.4999, 0.5974], ["C", 0.5004, 0.8315, 0.5966], ["C", 0.5017, 0.3343, 0.5953], ["C", 0.6648, 0.6654, 0.5952], ["C", 0.8378, 0.9995, 0.5942], ["C", 0.6697, 0.166, 0.5969], ["C", 0.8306, 0.5009, 0.595], ["C", 0.9985, 0.83, 0.5945], ["C", 0.9997, 0.3347, 0.5967], ["Si", 0.1661, 0.6664, 0.5528], ["Si", 0.3353, 0.0007, 0.5532], ["Si", 0.1671, 0.1686, 0.5537], ["Si", 0.3327, 0.4996, 0.5543], ["Si", 0.4997, 0.8327, 0.5539], ["Si", 0.5004, 0.3336, 0.5535], ["Si", 0.6664, 0.6659, 0.5536], ["Si", 0.8342, 0.9998, 0.553], ["Si", 0.6672, 0.1665, 0.5542], ["Si", 0.8325, 0.5003, 0.5535], ["Si", 0.9985, 0.8316, 0.5531], ["Si", 0.0, 0.3334, 0.5541], ["C", 0.1667, 0.5, 0.5395], ["C", 0.3333, 0.8333, 0.5395], ["C", 0.1667, 1.0, 0.5395], ["C", 0.3333, 0.3333, 0.5395], ["C", 0.5, 0.6667, 0.5395], ["C", 0.5, 0.1667, 0.5395], ["C", 0.6667, 0.5, 0.5395], ["C", 0.8333, 0.8333, 0.5395], ["C", 0.6667, 1.0, 0.5395], ["C", 0.8333, 0.3333, 0.5395], ["C", 0.0, 0.6667, 0.5395], ["C", 0.0, 0.1667, 0.5395], ["Si", 0.1667, 0.5, 0.4974], ["Si", 0.3333, 0.8333, 0.4974], ["Si", 0.1667, 1.0, 0.4974], ["Si", 0.3333, 0.3333, 0.4974], ["Si", 0.5, 0.6667, 0.4974], ["Si", 0.5, 0.1667, 0.4974], ["Si", 0.6667, 0.5, 0.4974], ["Si", 0.8333, 0.8333, 0.4974], ["Si", 0.6667, 1.0, 0.4974], ["Si", 0.8333, 0.3333, 0.4974], ["Si", 0.0, 0.6667, 0.4974], ["Si", 0.0, 0.1667, 0.4974], ["C", 0.1667, 0.6667, 0.4834], ["C", 0.3333, 0.0, 0.4834], ["C", 0.1667, 0.1667, 0.4834], ["C", 0.3333, 0.5, 0.4834], ["C", 0.5, 0.8333, 0.4834], ["C", 0.5, 0.3333, 0.4834], ["C", 0.6667, 0.6667, 0.4834], ["C", 0.8333, 0.0, 0.4834], ["C", 0.6667, 0.1667, 0.4834], ["C", 0.8333, 0.5, 0.4834], ["C", 0.0, 0.8333, 0.4834], ["C", 0.0, 0.3333, 0.4834], ["Si", 0.1667, 0.6667, 0.4414], ["Si", 0.3333, 0.0, 0.4414], ["Si", 0.1667, 0.1667, 0.4414], ["Si", 0.3333, 0.5, 0.4414], ["Si", 0.5, 0.8333, 0.4414], ["Si", 0.5, 0.3333, 0.4414], ["Si", 0.6667, 0.6667, 0.4414], ["Si", 0.8333, 0.0, 0.4414], ["Si", 0.6667, 0.1667, 0.4414], ["Si", 0.8333, 0.5, 0.4414], ["Si", 0.0, 0.8333, 0.4414], ["Si", 0.0, 0.3333, 0.4414], ["C", 1.0, 0.5, 0.4275], ["C", 0.1667, 0.8333, 0.4275], ["C", 0.0, 0.0, 0.4275], ["C", 0.1667, 0.3333, 0.4275], ["C", 0.3333, 0.6667, 0.4275], ["C", 0.3333, 0.1667, 0.4275], ["C", 0.5, 0.5, 0.4275], ["C", 0.6667, 0.8333, 0.4275], ["C", 0.5, 1.0, 0.4275], ["C", 0.6667, 0.3333, 0.4275], ["C", 0.8333, 0.6667, 0.4275], ["C", 0.8333, 0.1667, 0.4275], ["Si", 1.0, 0.5, 0.3854], ["Si", 0.1667, 0.8333, 0.3854], ["Si", 0.0, 0.0, 0.3854], ["Si", 0.1667, 0.3333, 0.3854], ["Si", 0.3333, 0.6667, 0.3854], ["Si", 0.3333, 0.1667, 0.3854], ["Si", 0.5, 0.5, 0.3854], ["Si", 0.6667, 0.8333, 0.3854], ["Si", 0.5, 1.0, 0.3854], ["Si", 0.6667, 0.3333, 0.3854], ["Si", 0.8333, 0.6667, 0.3854], ["Si", 0.8333, 0.1667, 0.3854], ["C", 0.1667, 0.6667, 0.3714], ["C", 0.3333, 0.0, 0.3714], ["C", 0.1667, 0.1667, 0.3714], ["C", 0.3333, 0.5, 0.3714], ["C", 0.5, 0.8333, 0.3714], ["C", 0.5, 0.3333, 0.3714], ["C", 0.6667, 0.6667, 0.3714], ["C", 0.8333, 0.0, 0.3714], ["C", 0.6667, 0.1667, 0.3714], ["C", 0.8333, 0.5, 0.3714], ["C", 0.0, 0.8333, 0.3714], ["C", 0.0, 0.3333, 0.3714], ["H", 0.1667, 0.6667, 0.3476], ["H", 0.3333, 0.0, 0.3476], ["H", 0.1667, 0.1667, 0.3476], ["H", 0.3333, 0.5, 0.3476], ["H", 0.5, 0.8333, 0.3476], ["H", 0.5, 0.3333, 0.3476], ["H", 0.6667, 0.6667, 0.3476], ["H", 0.8333, 0.0, 0.3476], ["H", 0.6667, 0.1667, 0.3476], ["H", 0.8333, 0.5, 0.3476], ["H", 0.0, 0.8333, 0.3476], ["H", 0.0, 0.3333, 0.3476], ["Si", 0.9937, 0.4935, 0.9991], ["Si", 0.1652, 0.8327, 0.006], ["Si", 0.0086, 0.0039, 0.9986], ["Si", 0.1603, 0.3321, 0.9992], ["Si", 0.3343, 0.6621, 0.9989], ["Si", 0.3372, 0.1758, 0.0005], ["Si", 0.5046, 0.5011, 0.0017], ["Si", 0.6658, 0.8294, 0.9994], ["Si", 0.4951, 0.9958, 0.9985], ["Si", 0.6639, 0.3306, 0.0], ["Si", 0.8256, 0.6673, 0.999], ["Si", 0.8315, 0.1643, 0.0011], ["C", 0.1651, 0.6639, 0.0121], ["C", 0.3319, 0.0021, 0.0132], ["C", 0.1681, 0.1701, 0.0137], ["C", 0.3312, 0.4966, 0.0133], ["C", 0.4986, 0.8321, 0.0128], ["C", 0.5017, 0.3334, 0.016], ["C", 0.6658, 0.6685, 0.016], ["C", 0.8358, 0.9978, 0.0123], ["C", 0.6625, 0.1622, 0.0132], ["C", 0.8316, 0.5008, 0.0125], ["C", 0.9983, 0.8324, 0.0132], ["C", 0.9973, 0.3326, 0.0153], ["Si", 0.1661, 0.6655, 0.0561], ["Si", 0.3335, 0.001, 0.0564], ["Si", 0.167, 0.1682, 0.0558], ["Si", 0.333, 0.499, 0.0556], ["Si", 0.5003, 0.8329, 0.0553], ["Si", 0.5003, 0.3336, 0.0567], ["Si", 0.6663, 0.6667, 0.0566], ["Si", 0.8341, 0.9994, 0.0552], ["Si", 0.6656, 0.1655, 0.0556], ["Si", 0.8323, 0.4997, 0.0553], ["Si", 0.999, 0.8331, 0.0563], ["Si", 0.9995, 0.3331, 0.0563], ["C", 0.1667, 0.5, 0.0699], ["C", 0.3333, 0.8333, 0.0699], ["C", 0.1667, 1.0, 0.0699], ["C", 0.3333, 0.3333, 0.0699], ["C", 0.5, 0.6667, 0.0699], ["C", 0.5, 0.1667, 0.0699], ["C", 0.6667, 0.5, 0.0699], ["C", 0.8333, 0.8333, 0.0699], ["C", 0.6667, 1.0, 0.0699], ["C", 0.8333, 0.3333, 0.0699], ["C", 0.0, 0.6667, 0.0699], ["C", 0.0, 0.1667, 0.0699], ["Si", 0.1667, 0.5, 0.112], ["Si", 0.3333, 0.8333, 0.112], ["Si", 0.1667, 1.0, 0.112], ["Si", 0.3333, 0.3333, 0.112], ["Si", 0.5, 0.6667, 0.112], ["Si", 0.5, 0.1667, 0.112], ["Si", 0.6667, 0.5, 0.112], ["Si", 0.8333, 0.8333, 0.112], ["Si", 0.6667, 1.0, 0.112], ["Si", 0.8333, 0.3333, 0.112], ["Si", 0.0, 0.6667, 0.112], ["Si", 0.0, 0.1667, 0.112], ["C", 0.1667, 0.6667, 0.126], ["C", 0.3333, 0.0, 0.126], ["C", 0.1667, 0.1667, 0.126], ["C", 0.3333, 0.5, 0.126], ["C", 0.5, 0.8333, 0.126], ["C", 0.5, 0.3333, 0.126], ["C", 0.6667, 0.6667, 0.126], ["C", 0.8333, 0.0, 0.126], ["C", 0.6667, 0.1667, 0.126], ["C", 0.8333, 0.5, 0.126], ["C", 0.0, 0.8333, 0.126], ["C", 0.0, 0.3333, 0.126], ["Si", 0.1667, 0.6667, 0.168], ["Si", 0.3333, 0.0, 0.168], ["Si", 0.1667, 0.1667, 0.168], ["Si", 0.3333, 0.5, 0.168], ["Si", 0.5, 0.8333, 0.168], ["Si", 0.5, 0.3333, 0.168], ["Si", 0.6667, 0.6667, 0.168], ["Si", 0.8333, 0.0, 0.168], ["Si", 0.6667, 0.1667, 0.168], ["Si", 0.8333, 0.5, 0.168], ["Si", 0.0, 0.8333, 0.168], ["Si", 0.0, 0.3333, 0.168], ["C", 1.0, 0.5, 0.1818], ["C", 0.1667, 0.8333, 0.1818], ["C", 0.0, 0.0, 0.1818], ["C", 0.1667, 0.3333, 0.1818], ["C", 0.3333, 0.6667, 0.1818], ["C", 0.3333, 0.1667, 0.1818], ["C", 0.5, 0.5, 0.1818], ["C", 0.6667, 0.8333, 0.1818], ["C", 0.5, 1.0, 0.1818], ["C", 0.6667, 0.3333, 0.1818], ["C", 0.8333, 0.6667, 0.1818], ["C", 0.8333, 0.1667, 0.1818], ["Si", 1.0, 0.5, 0.2239], ["Si", 0.1667, 0.8333, 0.2239], ["Si", 0.0, 0.0, 0.2239], ["Si", 0.1667, 0.3333, 0.2239], ["Si", 0.3333, 0.6667, 0.2239], ["Si", 0.3333, 0.1667, 0.2239], ["Si", 0.5, 0.5, 0.2239], ["Si", 0.6667, 0.8333, 0.2239], ["Si", 0.5, 1.0, 0.2239], ["Si", 0.6667, 0.3333, 0.2239], ["Si", 0.8333, 0.6667, 0.2239], ["Si", 0.8333, 0.1667, 0.2239], ["C", 0.1667, 0.6667, 0.238], ["C", 0.3333, 0.0, 0.238], ["C", 0.1667, 0.1667, 0.238], ["C", 0.3333, 0.5, 0.238], ["C", 0.5, 0.8333, 0.238], ["C", 0.5, 0.3333, 0.238], ["C", 0.6667, 0.6667, 0.238], ["C", 0.8333, 0.0, 0.238], ["C", 0.6667, 0.1667, 0.238], ["C", 0.8333, 0.5, 0.238], ["C", 0.0, 0.8333, 0.238], ["C", 0.0, 0.3333, 0.238], ["H", 0.1667, 0.6667, 0.2618], ["H", 0.3333, 0.0, 0.2618], ["H", 0.1667, 0.1667, 0.2618], ["H", 0.3333, 0.5, 0.2618], ["H", 0.5, 0.8333, 0.2618], ["H", 0.5, 0.3333, 0.2618], ["H", 0.6667, 0.6667, 0.2618], ["H", 0.8333, 0.0, 0.2618], ["H", 0.6667, 0.1667, 0.2618], ["H", 0.8333, 0.5, 0.2618], ["H", 0.0, 0.8333, 0.2618], ["H", 0.0, 0.3333, 0.2618], ["O", 0.3224, 0.644, 0.9634], ["Si", 0.3775, 0.9431, 0.9317], ["O", 0.4589, 0.6004, 0.7923], ["N", 0.1824, 0.847, 0.6446], ["N", 0.5025, 0.4883, 0.6492], ["O", 0.9885, 0.0332, 0.8068], ["O", 0.6059, 0.8623, 0.812], ["O", 0.9784, 0.919, 0.9121], ["N", 0.5495, 0.0596, 0.8437], ["O", 0.2135, 0.6071, 0.7938], ["O", 0.2713, 0.3766, 0.7028], ["N", 0.1525, 0.6702, 0.8495], ["Si", 0.2901, 0.2859, 0.7719], ["Si", 0.9846, 0.6119, 0.8609], ["Ti", 0.0128, 0.1847, 0.8319], ["N", 0.5554, 0.8147, 0.691], ["O", 0.1265, 0.3233, 0.9628], ["O", 0.2103, 0.5242, 0.9096], ["Si", 0.7593, 0.2233, 0.7824], ["Si", 0.3168, 0.5666, 0.7699], ["O", 0.4133, 0.9584, 0.6997], ["Si", 0.1541, 0.6832, 0.6577], ["N", 0.3425, 0.1647, 0.6469], ["Si", 0.8221, 0.2016, 0.7183], ["O", 0.4698, 0.9836, 0.9627], ["O", 0.2186, 0.1552, 0.9135], ["Si", 0.5313, 0.9635, 0.8123], ["Si", 0.4315, 0.4102, 0.7139], ["Si", 0.4965, 0.3248, 0.6598], ["N", 0.0341, 0.5673, 0.7499], ["Ti", 0.6342, 0.673, 0.6716], ["O", 0.3617, 0.7981, 0.9178], ["Si", 0.0072, 0.5384, 0.7116], ["O", 0.4208, 0.3554, 0.7483], ["O", 0.7371, 0.7162, 0.8045], ["O", 0.5896, 0.5564, 0.8501], ["O", 0.947, 0.9082, 0.753], ["O", 0.9867, 0.4661, 0.9629], ["O", 0.2895, 0.6636, 0.6454], ["Si", 0.8258, 0.5099, 0.6612], ["O", 0.3569, 0.8572, 0.808], ["N", 0.1481, 0.6919, 0.6955], ["N", 0.3642, 0.6774, 0.7423], ["N", 0.659, 0.8049, 0.7518], ["Si", 0.6504, 0.6663, 0.9454], ["O", 0.377, 0.1643, 0.8664], ["N", 0.0025, 0.3635, 0.708], ["O", 0.6094, 0.0679, 0.7841], ["N", 0.8064, 0.6527, 0.6503], ["O", 0.2309, 0.8741, 0.7434], ["Si", 0.5097, 0.1362, 0.8748], ["Si", 0.0522, 0.9715, 0.7814], ["O", 0.4693, 0.0646, 0.9075], ["Si", 0.3503, 0.6455, 0.9276], ["O", 0.9212, 0.2484, 0.7924], ["N", 0.5495, 0.5881, 0.7096], ["Si", 0.7538, 0.6673, 0.8374], ["Si", 0.1198, 0.3163, 0.6856], ["O", 0.1804, 0.9716, 0.6948], ["O", 0.7357, 0.3049, 0.8117], ["O", 0.8515, 0.1363, 0.6454], ["Ti", 0.8885, 0.0043, 0.6665], ["Si", 0.6233, 0.7549, 0.7879], ["O", 0.8273, 0.7975, 0.8621], ["Si", 0.5179, 0.7235, 0.7236], ["O", 0.3643, 0.2064, 0.9645], ["Si", 0.2772, 0.7013, 0.825], ["N", 0.0336, 0.9964, 0.6454], ["Si", 0.1887, 0.0016, 0.6594], ["Si", 0.245, 0.8715, 0.7076], ["O", 0.6436, 0.3212, 0.9637], ["Si", 0.857, 0.2924, 0.8847], ["Ti", 0.5198, 0.5104, 0.8921], ["O", 0.8112, 0.6891, 0.964], ["O", 0.6562, 0.807, 0.9633], ["Ti", 0.0188, 0.3803, 0.7581], ["N", 0.6674, 0.3511, 0.6486], ["O", 0.7348, 0.6648, 0.9129], ["O", 0.2011, 0.1125, 0.7697], ["O", 0.0227, 0.1452, 0.6908], ["N", 0.2004, 0.3826, 0.7674], ["N", 0.3392, 0.3935, 0.8747], ["N", 0.9912, 0.5333, 0.6465], ["Si", 0.8807, 0.7739, 0.8944], ["O", 0.9766, 0.6971, 0.8897], ["O", 0.5219, 0.3652, 0.9149], ["Ti", 0.1546, 0.7417, 0.7706], ["O", 0.2177, 0.9277, 0.9387], ["O", 0.3673, 0.643, 0.845], ["O", 0.6948, 0.1169, 0.6945], ["O", 0.931, 0.2817, 0.9152], ["N", 0.8025, 0.2884, 0.748], ["O", 0.4851, 0.3147, 0.6957], ["Ti", 0.3712, 0.4564, 0.8317], ["Si", 0.5131, 0.3453, 0.9502], ["N", 0.5352, 0.5023, 0.9648], ["N", 0.4984, 0.6314, 0.9195], ["O", 0.8532, 0.5075, 0.6974], ["O", 0.1077, 0.1341, 0.8603], ["O", 0.0506, 0.0174, 0.9635], ["N", 0.1615, 0.3837, 0.836], ["O", 0.8254, 0.8678, 0.6997], ["O", 0.5244, 0.9926, 0.6473], ["O", 0.0772, 0.8365, 0.7918], ["O", 0.7032, 0.8409, 0.6441], ["Si", 0.979, 0.3183, 0.9495], ["O", 0.9722, 0.4615, 0.8748], ["Si", 0.1217, 0.0083, 0.9321], ["Si", 0.2572, 0.2072, 0.8788], ["Si", 0.7175, 0.2141, 0.8418], ["N", 0.8599, 0.1938, 0.8545], ["O", 0.3578, 0.3219, 0.8063], ["O", 0.8428, 0.178, 0.9651], ["Ti", 0.1879, 0.5105, 0.8681], ["Si", 0.5495, 0.9652, 0.6821], ["N", 0.6907, 0.2763, 0.8764], ["Si", 0.8225, 0.9152, 0.7341], ["O", 0.1523, 0.3473, 0.6497], ["O", 0.8524, 0.0821, 0.7351], ["O", 0.857, 0.593, 0.8383]]}, "definitions": "The barrier for holes is the channel's valence edge less the insulator's, and that for electrons is the insulator's conduction edge less the channel's. By our own rule, the glass's valence edge passes over one filled level for every 20 anions, which in oxides usually puts it 0.2 to 0.7 eV under the highest, and with nitrogen can put it further. Its conduction edge passes over up to as many empty levels that are spread over fewer than ten atoms.", "run_times": ["r²SCAN and HSE06 on the channel's crystal (8 atoms): 8 s on 16 vCPUs (Intel Xeon).", "melt, quench and vibrations of the glass with PET-MAD, 6 runs (123 atoms): 1,747 to 1,955 s each on 4 vCPUs (AMD EPYC).", "r²SCAN relaxation of the glass in the DFT code, 6 runs (123 atoms): 165 to 798 s each on 16 vCPUs (Intel Xeon).", "levels of the glass in the DFT code, once with HSE06 and twice with dielectric-dependent PBE0, 6 runs (123 atoms): 426 to 1,666 s each on 16 vCPUs (Intel Xeon).", "melt and quench of the insulator on the channel with PET-MAD, 10 runs (288 atoms): 859 to 1,303 s each on 16 vCPUs (AMD EPYC, Intel Xeon).", "r²SCAN relaxation of the stack in the DFT code, 10 runs (384 atoms): 230 to 464 s each on 16 vCPUs (Intel Xeon)."]}